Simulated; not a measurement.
{"title": "Diffusion of Ga through RuAl, by Al vacancies", "series": ["Ga in intermetallic compounds, on a host atom's site", "Guests in RuAl, on the Al site"], "method": "Plane-wave PAW DFT in our DFT code, in a neutral periodic cell of the ideal crystal, of fixed size, at 0 K, with no zero-point energy or spin–orbit coupling. The learned potentials PET-MAD-S 1.6 and PET-OMat-S 1.0 proposed starting structures, and give none of the values. r²SCAN relaxed them with quicker settings: a 2×2×2 k-mesh, a smearing of 0.2 eV, coarser grids, larger cores for a host's late metals, and plane waves that fade out around 390 eV. r²SCAN's energies are single points at those structures, on a 5×5×5 mesh (interpolated from a coarser one) with that cutoff at 450 eV and a search for lower electronic and magnetic states, and are extrapolated from a smearing of 0.1 eV to none. PBEsol, RPBE and optB86b-vdW gave single points on the coarse mesh, with spin only where r²SCAN has moments and with those structures stretched to each one's own lattice, and take r²SCAN's correction for the mesh.", "search": "As the barrier was high, each potential led a search of its own. In the one that is kept, the potential found 10 forms and tried 49 paths between them. Over both, r²SCAN made 31 relaxations, screened the saddles that could matter by single points, and made 6 climbing-image elastic bands, from bent starts. No saddle's vibrations were calculated. The search allows one vacancy, within 5.4 Å of the guest, and at most one host atom on a wrong site, so it leaves out clusters of vacancies. This is diffusion through the perfect lattice, while in a real film grain boundaries are often much faster.", "definitions": "The migration barrier is the highest saddle of the lowest path found on which the guest can travel without end, over the defect's lowest form. The pair has to travel as a whole, so the vacancy must also get round the guest, or leave it and come back. A binding energy is positive where the two attract. The activation energies are the highest saddle over the lone guest on its site, with and without the cost of making the vacancy, and hold at low temperature while few guests are paired. But where a vacancy costs less than the binding energy, most guests on these sites are paired in equilibrium, so the one with equilibrium vacancies counts from the pair, and equals the migration barrier. Clusters aren't allowed for. A guest that prefers another sort of site has to pay that difference too. A removed host atom goes to a reservoir at either of two limits. Each is where the host meets that pure element (hexagonal close-packed Ru; face-centred cubic Al) or, if that comes first, where the other element's vacancies cost nothing. Each method has its own limits, which are named as in r²SCAN. These are outer bounds, which ignore antisites, the host's other compounds and any that the guest would form. A relaxation volume is by how much the defect would swell a free crystal, and directions are on the conventional cell's three axes.", "known_errors": "Against measurements, the main method's activation energies with equilibrium vacancies, taken at a pure element's chemical potential or midway between the two and not at these records' narrower limits, were 51% off on average (2.25 eV, and at worst 101% too high, for Mo in MoSi₂) for 10 cases in TiC, ZrC, NbC, NiAl, MoSi₂, TiSi₂, CoSi₂ and TiN, and 9 were too high. That misses our mark for the values. The other functionals erred alike. The cell's size and the search's limits explain a part. The rest, which wasn't tested, is probably that real samples are off stoichiometry, and diffuse by clusters of defects or along boundaries. So diffusion in a real film may be many decades faster. The barrier wasn't checked apart from the other terms. In tests, a final mesh 1.6 times as dense moved 9 barriers by 0.01 eV on average (0.4% of their size, and 0.03 eV at most), and 21 vacancies' formation energies by 0.03 eV on average (1.4% of their size, and 0.13 eV at most). Cells of twice the size moved 14 barriers by 0.09 eV on average (3.0% of their size, and 0.39 eV at most), and 12 vacancies' formation energies by 0.07 eV on average (2.3% of their size, and 0.29 eV at most). VASP in our DFT code's place moved 7 barriers by 0.01 eV on average (0.3% of their size, and 0.02 eV at most), and 4 vacancies' formation energies by 0.01 eV on average (0.3% of their size, and 0.02 eV at most). The search can miss a lower path or form. Of 53 routes that a test searched again, twice as hard and with other potentials, 4 ended with a saddle or a resting form over 0.1 eV lower, and 2 with one that much higher, by up to 23% of the barrier. Binding energies are less sure in proportion. The denser mesh moved 7 of them by 0.03 eV on average (9% of their size, and 0.06 eV at most), and the larger cells moved 10 by 0.04 eV (10%, and 0.14 eV at most).", "doubts": ["Some of these results are doubtful; see the notes after them."], "host": {"name": "RuAl", "structure": "CsCl type", "space_group": "Pm-3m (221)", "r²SCAN lattice constants, Å": [2.983, 2.983, 2.983], "r²SCAN bulk modulus, GPa": 220, "supercell": "108 sites, at least 12.66 Å from their images", "formation energy, eV per atom": {"r²SCAN": -0.71, "PBEsol": -0.63, "RPBE": -0.63, "optB86b-vdW": -0.63}, "r²SCAN mean Bader charges, e": {"Ru": -2.12, "Al": 2.12}, "r²SCAN chemical potentials, in eV from the pure elements'": {"Ru-rich": {"Ru": 0.0, "Al": -1.42}, "Al-rich": {"Ru": -1.42, "Al": 0.0}}}, "values": {"migration barrier, eV": {"r²SCAN": 3.41, "PBEsol": 3.24, "RPBE": 2.95, "optB86b-vdW": 3.03}, "vacancy's formation energy, eV": {"against pure Al": {"r²SCAN": 3.77, "PBEsol": 3.79, "RPBE": 3.54, "optB86b-vdW": 3.7}, "Ru-rich": {"r²SCAN": 2.35, "PBEsol": 2.54, "RPBE": 2.27, "optB86b-vdW": 2.45}, "Al-rich": {"r²SCAN": 3.77, "PBEsol": 3.79, "RPBE": 3.54, "optB86b-vdW": 3.7}}, "activation energy with equilibrium vacancies, eV": {"Ru-rich": {"r²SCAN": 5.6, "PBEsol": 5.65, "RPBE": 5.08, "optB86b-vdW": 5.34}, "Al-rich": {"r²SCAN": 7.03, "PBEsol": 6.9, "RPBE": 6.35, "optB86b-vdW": 6.6}}, "the lone vacancy": "It rebuilds itself, which gains 0.94 eV in r²SCAN with the quicker settings. Empty or shared site: Ru. An atom of Ru stands on a site of Al.", "binding energy of the lowest pair, eV": {"r²SCAN": 0.15, "PBEsol": 0.13, "RPBE": 0.14, "optB86b-vdW": 0.13}, "activation energy at a fixed concentration of vacancies, eV": {"r²SCAN": 3.26, "PBEsol": 3.11, "RPBE": 2.81, "optB86b-vdW": 2.9}, "the path's highest hop that moves the guest": {"in which": "the guest moves 2.98 Å", "its top over the lowest pair, eV": {"r²SCAN": 3.08, "PBEsol": 2.97, "RPBE": 2.64, "optB86b-vdW": 2.76}}, "directions": "That barrier is for travel in all three dimensions.", "agreement": "r²SCAN, PBEsol, RPBE and optB86b-vdW put the migration barrier from 2.95 to 3.41 eV, a spread of 13% of r²SCAN's value."}, "rates": {"about": "Each is log₁₀ of a rate in s⁻¹, as ν exp(−E/kT) with that functional's energy. ν is 6.8 THz, the frequency in a sine-shaped well of the limiting hop's r²SCAN height, length and mass. That leaves out the entropy and the number of equivalent hops, which can add two or more decades, and an error of 0.1 eV is 0.75 decades at 400 °C.", "one pair's passages over the highest saddle": {"100 °C": {"r²SCAN": -33.2, "PBEsol": -30.9, "RPBE": -27.1, "optB86b-vdW": -28.1}, "400 °C": {"r²SCAN": -12.7, "PBEsol": -11.4, "RPBE": -9.3, "optB86b-vdW": -9.9}, "800 °C": {"r²SCAN": -3.2, "PBEsol": -2.4, "RPBE": -1.0, "optB86b-vdW": -1.4}}}, "the lowest form, in r²SCAN": {"form": "The guest is on a site of Al, 0.04 Å from its centre. Empty or shared site: Ru (2.5 Å from the guest). An atom of Ru (4.9 Å from the guest) stands on a site of Al.", "guest's nearest atoms' distances, Å": {"Ru": [2.57, 2.57, 2.57, 2.57, 2.57, 2.57, 2.61], "Al": [2.98, 2.98, 2.98, 3.02, 3.02, 3.02]}, "guest's Bader charge, e": 0.37, "guest's Bader volume, Å³": 12.5, "guest's moment, μB": 0.0, "relaxation volume, Å³": -0.6, "atoms around the guest (x y z from it, Å)": "Ru -1.47 -1.51 1.46; Ru 1.51 1.47 1.46; Ru -1.47 1.47 -1.52; Ru 1.49 -1.49 1.46; Ru 1.49 1.47 -1.50; Ru -1.47 -1.49 -1.50; Ru 1.50 -1.51 -1.51; Al 0.04 -0.04 2.98; Al 0.03 2.98 -0.04; Al -2.98 -0.03 -0.04; Al 3.02 -0.03 -0.03; Al 0.02 -3.02 -0.03; Al 0.03 -0.03 -3.02"}, "the highest saddle, in r²SCAN": {"on a hop in which": "an atom of Al moves 3.08 Å", "that atom's nearest atoms' distances, Å": {"Ru": [2.33, 2.33, 2.34, 2.34]}, "guest's nearest atoms' distances, Å": {"Ru": [2.56, 2.56, 2.57, 2.57, 2.58, 2.58, 2.59, 2.59], "Al": [2.95, 2.98, 3.02, 3.05, 3.05]}, "guest's Bader charge, e": 0.42, "guest's Bader volume, Å³": 11.2, "guest's moment, μB": 0.0, "relaxation volume, Å³": 1.8, "atoms around the guest (x y z from it, Å)": "Ru 1.42 -1.44 1.57; Ru -1.42 -1.44 1.57; Ru 1.51 1.46 -1.49; Ru -1.51 1.46 -1.49; Ru 1.65 1.46 1.35; Ru -1.65 1.46 1.35; Ru 1.48 -1.53 -1.48; Ru -1.48 -1.53 -1.48; Al 0.00 2.95 -0.02; Al 0.00 -0.03 -2.98; Al 0.00 -3.02 0.04; Al 3.05 -0.10 -0.03; Al -3.05 -0.10 -0.03; Al 0.00 1.45 3.00"}, "path": {"about": "Energies here are r²SCAN's with the quicker settings, over form A, which is the lowest with the final ones. These hops can be repeated without end, and each round advances the guest by 2.11 Å along [0 1 1] on average.", "forms": {"A": {"energy, eV": 0.0, "form": "The guest is on a site of Al, 0.04 Å from its centre. Empty or shared site: Ru (2.5 Å from the guest). An atom of Ru (4.9 Å from the guest) stands on a site of Al."}, "B": {"energy, eV": 0.02, "form": "The guest is on a site of Al, 0.03 Å from its centre. Empty or shared site: Ru (2.6 Å from the guest). An atom of Ru (4.0 Å from the guest) stands on a site of Al."}, "C": {"energy, eV": 1.09, "form": "The guest is on a site of Al, 0.01 Å from its centre. Empty site: Al (4.2 Å from the guest)."}, "D": {"energy, eV": 1.01, "form": "The guest is on a site of Al, 0.0 Å from its centre. Empty site: Al (3.0 Å from the guest)."}}, "hops": [{"from": "B", "to": "C", "in which": "an atom of Ru moves 2.23 Å", "top, eV": 1.58}, {"from": "C", "to": "D", "in which": "an atom of Al moves 3.08 Å", "top, eV": 3.45}, {"from": "D", "to": "D", "in which": "the guest moves 2.98 Å", "top, eV": 3.12}, {"from": "D", "to": "C", "in which": "an atom of Al moves 3.08 Å", "top, eV": 3.45}, {"from": "C", "to": "B", "in which": "an atom of Ru moves 2.23 Å", "top, eV": 1.58}]}, "notes_on_the_results": {"doubts": ["The final run for the lowest pair fell 0.07 eV into another electronic or magnetic state, and the atoms weren't relaxed again.", "A host atom's hop limits the path, and atoms can take wrong sites well under its top. Cycles with two host atoms on wrong sites weren't tried, so the barrier is an upper bound.", "The final run for the lone vacancy fell 0.07 eV into another electronic or magnetic state, and the atoms weren't relaxed again."]}, "run_times": ["r²SCAN relaxation of the perfect supercell, in our DFT code (108 atoms): 33 s on 16 vCPUs (AMD EPYC).", "r²SCAN single points at the full cutoff, on the fine mesh with a search for lower electronic states, and on the coarse mesh, in our DFT code, 7 runs (107 to 108 atoms): 963 to 5,778 s each on 16 vCPUs (AMD EPYC, Intel Xeon).", "single points in PBEsol, RPBE, optB86b-vdW, in our DFT code, 4 runs (107 to 108 atoms): 70 to 3,218 s each on 8 vCPUs (AMD EPYC).", "relaxations of a reference crystal or molecule in each functional, in our DFT code, 8 runs (1 to 8 atoms): 5 to 183 s each on 8 vCPUs (AMD EPYC).", "a search for forms and paths with the learned potential PET-MAD-S 1.6, which only proposes structures (107 atoms): 1,110 s on 8 vCPUs (AMD EPYC).", "a stretch of the search for the lowest path, which is many r²SCAN relaxations and elastic bands, in our DFT code, 2 runs (107 atoms): 1,256 to 2,626 s each on 16 vCPUs (AMD EPYC, Intel Xeon).", "a search for forms and paths with the learned potential PET-OMat-S 1.0, which only proposes structures (107 atoms): 620 s on 8 vCPUs (Intel Xeon).", "a search for single sites' forms with the learned potential PET-MAD-S 1.6, which only proposes structures, 2 runs (107 to 108 atoms): 82 to 123 s each on 4 vCPUs (AMD EPYC, Intel Xeon).", "r²SCAN relaxations of one site, in our DFT code, 2 runs (107 to 108 atoms): 65 to 98 s each on 8 vCPUs (AMD EPYC, Intel Xeon)."]}